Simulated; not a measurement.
{"formula": "Rh2ZnGa", "space_group": "Pmma", "property": "relaxed structure and formation energy", "method": {"name": "r²SCAN", "program": "dft", "known_error": "On alloys and other crystals with few anions or none in our tests, it missed measured formation enthalpies by 0.05 eV per atom and volumes by 1.5% on average. Its competing phases and elements may have used any of our builds. Put on one zero, their energies agreed within 0.13 meV per atom in nine of ten, but about one magnetic run in fifty ended in another state."}, "notes": ["A learned potential took the relaxation's first steps, and DFT finished it. No distortion of lower symmetry was looked for, except any that an order of spins or orbitals brings, so the crystal may be unstable against one.", "The hull is built from a list of measured and predicted phases of these elements, in the same method. Most of those were relaxed by a learned potential and then loosely by DFT, which in a few left the potential's cell as it was.", "In our tests the cohesive energies of 22 transition metals missed by 0.4 eV per atom on average, and a compound carries its elements' errors in proportion.", "The states at the Fermi level are averaged over about 0.1 eV.", "A label such as Rh1 counts that element's sites, in the structure's order.", "The formation energy is relative to fcc Rh, hcp Zn and α-Ga."], "structure": {"cell": {"a": 4.235, "b": 2.99, "c": 8.449}, "sites": [["Rh", "2e", 0.25, 0, 0.1197], ["Rh", "2e", 0.25, 0, 0.6302], ["Zn", "2f", 0.25, 0.5, 0.3792], ["Ga", "2f", 0.25, 0.5, 0.8705]], "relaxed_in": "r²SCAN", "before_relaxation": {"source": "a calculated one from the Alexandria database", "space_group": "Pmma", "cell": {"a": 4.284, "b": 3.023, "c": 8.552}, "sites": [["Rh", "2e", 0.25, 0, 0.1192], ["Rh", "2e", 0.25, 0, 0.6308], ["Zn", "2f", 0.25, 0.5, 0.3794], ["Ga", "2f", 0.25, 0.5, 0.8705]]}}, "values": {"formation_energy_eV_per_atom": -0.66, "energy_above_hull_meV_per_atom": 16, "cohesive_energy_eV_per_atom": 4.46, "band_gap_eV": 0.0, "states_at_fermi_level_per_eV_per_atom": 0.28, "unenhanced_sommerfeld_coefficient_mJ_per_K2_per_mol_of_atoms": 0.67, "density_g_per_cm3": 10.58, "volume_Å3_per_atom": 13.37, "magnetic_order": "none", "dimensions_of_bonding": 3, "is_polar": false, "nearest_neighbours_Å": {"Rh–Ga": 2.52, "Rh–Zn": 2.59}, "neighbours": {"Rh1": "6 Ga (2 at 2.58 and 4 at 2.59 Å), 2 Zn at 2.65 Å and 6 Rh (2 at 2.93 and 4 at 2.99 Å)", "Rh2": "2 Ga at 2.52 Å, 6 Zn at 2.59 Å and 6 Rh (4 at 2.99 and 2 at 3.05 Å)", "Zn": "8 Rh (6 at 2.59 and 2 at 2.65 Å), 4 Zn (2 at 2.94 and 2 at 2.99 Å) and 2 Ga at 2.99 Å", "Ga": "8 Rh (2 at 2.52, 2 at 2.58 and 4 at 2.59 Å), 2 Zn at 2.99 Å and 4 Ga (2 at 2.99 and 2 at 3.04 Å)"}, "lowest_mixture_of_other_formulas": [{"formula": "Rh3ZnGa2", "space_group": "P-3m1", "share_of_atoms": 0.5, "formation_energy_eV_per_atom": -0.719, "structure_is_by_analogy": true}, {"formula": "Rh3Zn2Ga", "space_group": "P-3m1", "share_of_atoms": 0.5, "formation_energy_eV_per_atom": -0.604, "structure_is_by_analogy": true}], "energy_above_that_mixture_meV_per_atom": 1}, "notes_on_the_results": {"notes": ["The crystal lies 16 meV per atom above another structure of this formula, one from the Materials Project in space group Fm-3m. That structure has a formation energy of −0.676 eV per atom and 13.3 Å³ per atom, and is listed with 4 atoms in its primitive cell. On its own mesh of k-points, that structure's gap is zero in r²SCAN.", "No lower state came from starting with parallel spins."]}, "run_times": {"relaxation_and_ground_state": ["The learned potential PET-MAD, first guess at the structure, which DFT may not use (8 atoms): 16 s on 4 vCPUs (AMD EPYC).", "r²SCAN single point, 5 runs (8 atoms): from 14 s (80 k-points, spin-polarised) to 29 s (840 k-points) on 4 vCPUs (Intel Xeon), summing to 1.7 min.", "r²SCAN relaxation (8 atoms, 378 k-points, 5 steps): 12 s on 16 vCPUs (Intel Xeon).", "r²SCAN single point with band energies (8 atoms, 420 k-points, bands at 366 k-points): 5 s on 16 vCPUs (AMD EPYC).", "Together these used 12 vCPU-minutes."]}}